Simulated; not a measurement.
{"formula": "BiPtTe", "space_group": "P2_13", "property": "orbital make-up of the electronic states", "method": {"name": "r²SCAN+rVV10, with Löwdin's projections of the states", "program": "our DFT code", "known_error": "In our tests on 61 crystals, our DFT code and VASP agreed within 0.05 eV on a centre and 1 point on a share nine times in ten, but another choice of orbitals often changes a share by 10 to 60% of itself, and typically moves a centre by 0.1 eV, or by 0.3 for an early metal's d and 0.7 for a metal's p."}, "notes": ["Our DFT code projects the states on free atoms' orbitals, made orthogonal by Löwdin's method, and our own script averages over energy, so counts and shares are approximate.", "A shell's centre is the mean energy of the middle 80% of its filled states, over all its element's atoms, and its marks are the means around their 10% and 90% points. Its count includes its share of the bonds, so a formally empty shell has one too.", "Energies are from the Fermi level, and states are counted down to −12 eV, or −17 for Bi 6s, Bi 6p, Te 5s and Te 5p. A shell may have gaps between its marks, so its centre is a mean and needn't be a level. Weight in a distant band can pull a mark far out, and the centre too.", "Densities of states are of both spins, and are converged to about 5%, except beside narrow peaks and in dips. Those at the Fermi level are averaged over about 0.1 eV, so beside a steep edge they take in its tail.", "The rest of the states lies in shells that aren't named, such as most elements' outer s, or in no orbital, as between the atoms. Most metals' empty p shells aren't projected on, so their neighbours' counts and shares take in part of that weight.", "These states are calculated without spin–orbit coupling, which would split Bi 6p, Pt 5d and Te 5p."], "structure": {"cell": {"a": 6.69}, "sites": [["Bi", "4a", 0.3688, 0.3688, 0.3688], ["Pt", "4a", 0.0043, 0.0043, 0.0043], ["Te", "4a", 0.6268, 0.6268, 0.6268]], "relaxed_in": "r²SCAN+rVV10", "starting_structure": "a calculated one from the Materials Project"}, "values": {"filled_shells": {"Bi 6s": {"electrons_per_atom": 1.9, "centre_eV": -11.3, "lower_mark_eV": -13.1, "upper_mark_eV": -5.7}, "Bi 6p": {"electrons_per_atom": 3.0, "centre_eV": -3.73, "lower_mark_eV": -7.3, "upper_mark_eV": -1.2}, "Pt 5d": {"electrons_per_atom": 9.0, "centre_eV": -3.79, "lower_mark_eV": -5.5, "upper_mark_eV": -2.1}, "Te 5s": {"electrons_per_atom": 1.8, "centre_eV": -12.13, "lower_mark_eV": -13.4, "upper_mark_eV": -6.7}, "Te 5p": {"electrons_per_atom": 4.2, "centre_eV": -3.99, "lower_mark_eV": -6.5, "upper_mark_eV": -1.2}}, "states_at_the_fermi_level_per_eV_per_atom": 0.46, "mean_states_per_eV_per_atom_in_ranges_from_the_fermi_level": {"−1.5 to 0 eV": 0.32, "−0.3 to 0 eV": 0.48, "0 to 0.3 eV": 0.4, "0 to 1.5 eV": 0.4}, "shares_at_the_fermi_level_percent": {"Te 5p": 33, "Pt 5d": 32, "Bi 6p": 20, "Bi 6s": 6, "Te 5s": 3, "the rest": 6}, "states_at_the_fermi_level_per_eV_per_atom_of_its_element": {"Bi 6s": 0.084, "Bi 6p": 0.28, "Pt 5d": 0.44, "Te 5s": 0.042, "Te 5p": 0.46}}, "ground_state": {"method": "r²SCAN+rVV10", "program": "our DFT code", "energy_above_hull_meV_per_atom": 0, "magnetic_order": "none"}, "notes_on_the_results": {"notes": ["Within 1.5 eV of the Fermi level the density of states, per eV and atom and averaged over about 0.1 eV, is highest (0.60) at the lower end of that range. Within 1.5 eV of the Fermi level it is lowest (0.043) at −1.00 eV.", "The remaining notes are on the crystal's structure and ground state.", "An estimate puts this formula's other structure higher. It rests on a stored DFT result in our DFT code's r²SCAN, shifted by a fit to the scale of our DFT code's r²SCAN+rVV10. Only the shift depends on a structure that a learned potential relaxed."]}, "run_times": {"this_property": ["Our DFT code, r²SCAN+rVV10 single point with density of states (12 atoms, 6×6×6 k-mesh, 10×10×10 k-mesh for the density of states): 37 s on 16 vCPUs (AMD EPYC)."]}}